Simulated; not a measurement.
{"formula": "AgAuTeSe3", "space_group": "P2_1/m", "property": "point defect", "of": {"defect": "P on Se's site", "site": ["Se", "2e", 0.3977, 0.25, 0.35]}, "method": {"name": "r²SCAN+rVV10 supercell at one k-point, searched from several starting structures in PBEsol, corrected for its size, and set against HSE06's band edges", "program": "VASP 6.6.1, with our DFT code for the band edges and the permittivity, and pydefect 0.10.1 for the correction", "known_error": "Twenty-four acceptors' levels were 0.26 eV from measured ones on average, and mostly too deep; formation energies were 0.5 eV off for Schottky and Frenkel pairs, nearly all in halides, and a like calculation of neutral oxygen vacancies was 0.8 eV off; those tests had no host whose gap r²SCAN closes."}, "notes": ["The remaining notes are on the crystal's structure and ground state.", "r²SCAN+rVV10 puts Cu's and Ag's filled d levels too high, so such a compound's gap is typically 0.6 to 1.1 eV too narrow, and can close."], "caution": "Some of these results are doubtful; see the notes after them.", "values": {"host_band_gap_eV": 0.22, "stable_charges": [0, -1], "transition_levels": [{"charges": "0/-1", "above_valence_band_eV": 0.02, "below_conduction_band_eV": 0.21, "kind": "shallow acceptor"}], "formation_energy_with_fermi_level_at_valence_band_top_eV": {"0": 1.29, "-1": 1.31}, "formation_energy_with_fermi_level_in_mid_gap_eV": 1.19, "growth_for_these_energies": {"favours_the_defect": "most", "chemical_potentials_from_elements_at_0_K_eV": {"P": -0.61, "Se": -0.05}, "in_equilibrium_with": ["the phases into which the crystal would decompose, in its place", "solid AgSe₂ (structure by analogy)", "solid Ag₂Se from the Materials Project", "solid Ag₇PSe₆ from the Materials Project"]}}, "structure": {"cell": {"a": 4.437, "b": 7.856, "c": 8.646, "beta": 96.69}, "sites": [["Ag", "2e", 0.4893, 0.25, 0.6482], ["Au", "2a", 0, 0, 0], ["Te", "2e", 0.3828, 0.25, 0.9502], ["Se", "2e", 0.3977, 0.25, 0.35], ["Se", "4f", 0.0628, 0.0102, 0.2923]], "relaxed_in": "r²SCAN+rVV10", "starting_structure": "a calculated one, made by putting other elements into a structure from the Materials Project or the Crystallography Open Database and relaxing it with the learned potential PET-OMat"}, "ground_state": {"method": "r²SCAN+rVV10", "program": "our DFT code", "energy_above_hull_meV_per_atom": 36, "magnetic_order": "none"}, "notes_on_the_results": {"notes": ["Charges from +1 to −3 were calculated, in a supercell of 48 atoms whose images lie 11.6 Å apart. There, at one mean-value k-point, away from Γ, VASP relaxed 17 defect structures with PBEsol, and then, with r²SCAN+rVV10, the best at each charge that the defect held. A relaxation stops, often at its first step in the second functional, once it is predicted to gain under 4 meV more in the first or 8 meV in the second, and that gain is counted. One that runs out of steps may have up to 50 meV left. The size correction (after Kumagai and Oba) uses a static permittivity of 11 to 28 by axis, from our DFT code's perturbation theory with r²SCAN. That functional gives this crystal next to no gap, so the permittivity is a rough one, from a coarse k-mesh that avoids the points of high symmetry, and with the response to a field in HSE06. Of two sites it is on the one that is lowest at a charge of −1, by 0.19 eV in PBEsol. Its other charges were started only there, and on another site its levels may differ.", "Aligned by the mean electrostatic potential, HSE06's valence-band top lies 0.25 eV below r²SCAN+rVV10's, and its conduction-band bottom 0.07 eV above r²SCAN+rVV10's, whose bands overlap by 0.10 eV with the supercell's settings. Since its bands meet or nearly do, r²SCAN+rVV10's edges needn't be the same states as HSE06's, so whatever rests on them is rough. Spin–orbit coupling is left out, and may narrow that gap by up to a few tenths of an eV. Unless it is said below, a deep level stays put while those edges move, so its depth changes by that edge's shift.", "The level (0/−1) is shallow: no deeper state of its hole was found by a search that began in PBEsol, and a hydrogen-like model with a calculated band mass of 0.33 free-electron masses binds it by roughly 0.017 eV.", "At a charge of −1, it has 2 Se at 2.28 Å and 1 Ag at 2.45 Å, where Se had 2 Se at 2.42 Å and 1 Ag at 2.56 Å.", "These energies put the crystal 36 meV per atom above its competing phases of other formulas, so it is taken as level with them, which narrows the chemical potentials' range or fixes them.", "With the Fermi level at the valence-band top, the formation energy is 1.77 eV at a charge of +1. By these runs that charge is never stable, and in a larger cell the defect may not keep it.", "With so narrow a gap in r²SCAN the bands are far from parabolic, so the band mass is rough, and so is a shallow level's depth. Only the nearest neighbours are listed, so longer bonds may be left out."]}, "run_times": {"this_property": ["Our DFT code, r²SCAN single point, 2 runs (12 atoms): 9 s (45 k-points) and 44 s (300 k-points) on 4 vCPUs (Intel Xeon 6975P-C).", "Our DFT code, r²SCAN single point with band energies, 3 runs (12 atoms): from 22 s (160 k-points, bands at 10 k-points) to 40 s (160 k-points, bands at 248 k-points) on 4 vCPUs, summing to 85 s.", "Our DFT code, HSE06 single point with band energies (12 atoms, 54 k-points, bands at 7 k-points): 5.2 min on 16 vCPUs (Intel Xeon Platinum 8488C).", "Our DFT code, HSE06 single point (12 atoms, 54 k-points): 3.8 min on 16 vCPUs (AMD EPYC).", "Our DFT code, r²SCAN DFPT permittivity and Born charges with their ground state, stopped by an error (12 atoms, 45 k-points): 8.2 min on 16 vCPUs (Intel Xeon).", "Our DFT code, HSE06 DFPT permittivity and Born charges with their ground state (12 atoms, 45 k-points): 31 min on 32 vCPUs (AMD EPYC).", "Our DFT code, r²SCAN DFPT Γ-point phonons with their ground state (12 atoms, 45 k-points): 69 min on 4 vCPUs (Intel Xeon 6975P-C).", "pydefect, finite-size charge corrections, 16 runs: 2 to 3 s each on 4 vCPUs, summing to 34 s.", "Its runs, timed or not, include those on the perfect crystal, and any on an element, but not those behind its hull of competing phases."]}}